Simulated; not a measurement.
{"formula": "MnGeF4", "space_group": "C2/c", "property": "magnetic ground state among collinear orders", "method": {"name": "r²SCAN+U (U = 1.7 eV on Mn)", "program": "dft", "known_error": "On oxides and halides with a U in our tests, it told rightly whether a magnet has a net moment or is an antiferromagnet in 158 of 184, missed measured ordered moments by 0.3 μB on average, and gave an order to 10 of 11 that really have none. Its competing phases and elements may have used any of our builds. Put on one zero, their energies agreed within 0.13 meV per atom in nine of ten, but about one magnetic run in fifty ended in another state."}, "notes": ["The moments are spins alone, and a site's is that within a sphere whose radius is about 0.4 of its atom's shortest bond.", "A label such as F2 counts that element's sites, in the structure's order.", "In our tests on five chlorides and bromides, the gap in r²SCAN with a U was up to 1.5 eV too narrow. We have tested no fluoride, whose gap may be several eV too narrow."], "caution": "Some of these results are doubtful; see the notes after them.", "values": {"magnetic_order": "antiferromagnetic", "kind_of_order_is_decided_in_this_method": true, "net_moment_μB_per_formula_unit": 0.0, "site_moments_μB": {"Mn": [4.23, -4.23], "F2": [0.06, -0.06]}, "list_of_orders": [{"order": "the ground state's order (spins opposed in none of the Mn–Mn pairs at 3.25 Å, all at 4.62 Å and all at 6.63 Å)", "energy_meV_per_magnetic_atom": -0.5}, {"order": "spins opposed in none of the Mn–Mn pairs at 3.25 Å, half at 4.62 Å and half at 6.63 Å", "energy_meV_per_magnetic_atom": -0.5}, {"order": "parallel spins", "energy_meV_per_magnetic_atom": 0}, {"order": "spins opposed in half of the Mn–Mn pairs at 3.25 Å, none at 4.62 Å and half at 6.63 Å", "energy_meV_per_magnetic_atom": 1.0}, {"order": "spins opposed in all of the Mn–Mn pairs at 3.25 Å, all at 4.62 Å and none at 6.63 Å", "energy_meV_per_magnetic_atom": 2.7}]}, "structure": {"cell": {"a": 7.267, "b": 11.093, "c": 5.315, "beta": 130.01}, "sites": [["Mn", "4e", 0, 0.0844, 0.25], ["Ge", "4e", 0, 0.6517, 0.25], ["F", "8f", 0.1376, 0.2183, 0.1112], ["F", "8f", 0.2285, 0.0334, 0.7425]], "relaxed_in": "r²SCAN+U (U = 1.7 eV on Mn)", "starting_structure": "a calculated one from the Alexandria database"}, "ground_state": {"method": "r²SCAN+U", "program": "dft", "energy_above_hull_meV_per_atom": 160}, "notes_on_the_results": {"notes": ["By their coarse meshes of k-points, the list's energies can be several meV off.", "Spins are parallel out to 3.25 Å, and opposed in all of the Mn–Mn pairs at 4.62 Å and in none at 5.31 Å. The spins form alternating (100) layers, 2.8 Å apart.", "This is the lowest state found from ten collinear starts. The list's distances and energies, per Mn, are from rougher runs with fewer k-points, on the structure relaxed from parallel spins. With the full k-points, and relaxed only where that promised a gain, this state lies 0.5 meV per Mn below parallel spins. Relaxing this order promised next to no gain, so its structure is the one to which the parallel start relaxed. The list leaves out further states, from +1.1 up."]}}